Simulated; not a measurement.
{"material": "amorphous Ge₄₂Te₅₈", "nominal_atomic_percent": {"Ge": 42.0, "Te": 58.0}, "how_its_cells_were_made": "A learned potential (a NEP) cooled 6 melts of about 100 atoms (starting temperature 1200 K) at 0.7 to 6.3 K/ps, under 0.3 GPa, and another, PET-MAD, annealed them. VASP, in r²SCAN+rVV10 without spin, then relaxed each glass's atoms and volume at 0 K. The melts were cooled under a load, which was chosen to bring six trial glasses near their measured densities. So fast a quench leaves more disorder than a real glass has, and the composition may really crystallise or unmix.", "cell": "Number 3 of 6. One cell's values scatter about the glass's.", "atoms_in_the_cell": {"Ge": 42, "Te": 58}, "structure": {"method": "A learned potential's quench, last relaxed in r²SCAN+rVV10 by our DFT code.", "cubic_cell_side_angstrom": 14.466, "positions_angstrom": {"Ge": [[10.72, 10.95, 10.26], [8.6, 12.69, 1.8], [2.03, 3.15, 9.03], [2.69, 2.88, 12.45], [11.68, 5.82, 6.93], [1.02, 7.07, 8.93], [1.07, 12.37, 14.41], [6.93, 10.1, 8.39], [6.65, 4.4, 0.96], [13.42, 8.36, 1.97], [2.89, 2.18, 5.67], [7.19, 1.44, 4.94], [2.51, 10.26, 8.59], [11.02, 14.35, 4.28], [14.41, 9.28, 5.44], [13.18, 10.13, 7.42], [0.19, 5.48, 13.01], [9.91, 0.29, 10.83], [8.26, 3.88, 11.29], [11.15, 8.79, 4.7], [9.54, 6.4, 2.36], [11.07, 5.1, 13.86], [8.72, 7.78, 11.38], [3.03, 13.2, 1.36], [5.63, 3.36, 8.32], [0.07, 0.71, 3.29], [5.05, 11.78, 0.68], [12.59, 3.45, 10.32], [5.12, 5.42, 4.62], [2.49, 2.81, 2.02], [8.84, 1.87, 14.42], [7.79, 11.28, 12.6], [4.02, 11.16, 11.63], [11.91, 11.95, 14.06], [5.94, 12.57, 4.94], [6.02, 9.08, 4.9], [13.53, 2.12, 6.62], [7.93, 6.27, 8.01], [9.8, 2.71, 7.69], [5.82, 8.23, 14.31], [14.46, 10.81, 11.08], [2.77, 5.3, 1.44]], "Te": [[7.87, 1.67, 9.75], [12.92, 8.13, 9.04], [4.04, 10.83, 4.39], [14.24, 3.18, 14.21], [7.87, 10.84, 5.67], [4.06, 1.86, 10.4], [10.68, 12.03, 3.19], [0.44, 11.85, 8.4], [2.44, 13.85, 3.8], [11.93, 1.17, 8.95], [10.32, 4.97, 9.27], [0.26, 1.8, 11.82], [13.56, 13.97, 0.56], [14.08, 4.47, 8.21], [2.36, 8.8, 10.74], [12.16, 5.17, 1.72], [11.13, 11.68, 7.5], [2.92, 6.71, 3.59], [10.86, 2.62, 12.85], [13.38, 7.03, 4.61], [6.58, 14.06, 2.75], [4.7, 5.72, 14.06], [8.47, 12.43, 10.08], [14.08, 10.16, 14.09], [6.33, 9.07, 11.6], [3.58, 9.69, 0.04], [7.46, 4.02, 6.26], [6.66, 7.25, 2.99], [9.37, 13.78, 13.99], [3.46, 0.99, 0.1], [1.18, 7.07, 0.34], [1.51, 0.89, 7.65], [11.36, 3.54, 5.47], [1.77, 12.79, 11.87], [10.52, 8.87, 2.02], [2.1, 5.32, 11.22], [6.23, 5.4, 10.05], [6.56, 2.62, 13.37], [5.62, 7.82, 7.22], [2.17, 8.48, 6.61], [3.46, 4.56, 7.15], [9.24, 0.12, 6.17], [11.55, 1.58, 2.38], [5.49, 0.04, 6.62], [9.29, 8.59, 8.82], [0.1, 10.55, 3.21], [8.69, 6.17, 14.06], [9.0, 2.85, 2.42], [12.46, 6.63, 12.22], [13.32, 13.92, 5.39], [4.42, 11.96, 8.91], [9.49, 6.78, 5.39], [12.39, 12.77, 11.47], [5.0, 3.15, 3.05], [10.22, 9.57, 12.71], [7.4, 10.44, 1.26], [5.56, 13.12, 12.86], [0.6, 3.2, 4.47]]}}, "density": {"method": "The volume that VASP's r²SCAN+rVV10 gave after the learned potential's quench.", "known_error": "It was about 4% under the measured density in 32 chalcogenide glasses and films.", "g_per_cm3": 5.73}, "thermal_conductivity": {"method": "Calculated by the harmonic theory of Allen and Feldman, in r²SCAN+rVV10 without spin, by our plane-wave PAW DFT code. That relaxed the cell's atoms again at its volume, to 0.003 eV/Å, and found its force constants by perturbation theory, at 300 eV and Γ. They were interpolated to 4×4×4 wavevectors. The long-ranged forces of the Born charges are left out in this cell, where the filled and empty levels at that k-point, which may be a defect's, lie within 0.5 eV, and the levels there are smeared by 0.05 eV. A mode's diffusivity sums its couplings to the others by the heat flux, and we gave that sum's delta function a Gaussian's standard deviation of 0.3 meV, which is four spacings of the lower half of the modes. The modes have Bose–Einstein statistics, and the structure is frozen at every temperature. Anharmonicity, the long free paths of sound waves, any electrons' heat and a film's interfaces are left out.", "known_error": "It usually reads low, and it failed its check on changes. For about 35 chalcogenide glasses and films at room temperature, it gave a median of about 0.75 of the measured value, and 0.6 to 1.15 for eight in ten. Most bulk selenides read about 0.7, as did Ge₂Sb₂Te₅, the best-measured film, while one laboratory's films and two Te-rich glasses mostly read high. It followed the changes among bulk Ge–Ga–Se glasses, but among like tellurides it did worse than assuming none. Other temperatures are unchecked, and many such glasses soften or crystallise below 600 K.", "at_300_k_w_per_m_k": 0.201, "along_x_y_and_z_at_300_k_w_per_m_k": [0.221, 0.188, 0.195], "by_temperature_w_per_m_k": {"100 K": 0.186, "150 K": 0.195, "200 K": 0.199, "250 K": 0.2, "300 K": 0.201, "400 K": 0.202, "500 K": 0.203, "600 K": 0.203}}, "notes_on_the_results": {"remarks": ["3 of the 6 melts showed Bragg peaks at first, and ended amorphous only when cooled again, faster."]}, "run_times": ["r²SCAN+rVV10 relaxation, perturbation theory and Allen–Feldman sums in our DFT code (100 atoms): 1,017 s on 16 vCPUs (AMD EPYC)."]}